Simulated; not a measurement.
{"formula": "KBaFeO3", "space_group": "Cmce", "property": "lattice thermal conductivity", "of": {"temperature_K": 300}, "method": {"name": "the phonons' Boltzmann equation with three-phonon, four-phonon and isotope scattering but none by spins, and wave-like tunnelling between branches, on forces from r²SCAN+U", "program": "The DFT code, phono3py 4.13 and FourPhonon 1.3, with our own scripts for the force constants", "known_error": "In our test of r²SCAN near 300 K on 7 crystals with such strongly damped phonons, it was typically a factor of 1.4 from the measured value, and mostly too low. None of those was a metal or a magnet, or held hydrogen."}, "notes": ["The conductivity is a mean over directions, for the perfect lattice as it is at 0 K, whether or not that survives to this temperature.", "The force constants were fitted to the forces in 30 randomly displaced supercells, with Born charges found by perturbation theory with PBEsol+U, on the crystal as relaxed in that, with a U of 3.5 eV on Fe.", "The forces are those of the antiferromagnetic state that was calculated, at 0 K. Heat that the spins carry is left out, and so is their scattering of phonons. That scattering would lower the lattice's part, above all where the spins are disordered. In our test at 300 K, MnF₂, MnO and MnTe, and NiO and Fe₂O₃ with a U, came out at 0.7 to 1.4 times their measured conductivities, but Cr₂O₃ at 3.4 times.", "The strongest bonds set the cubic forces' share, which says little of a loosely held atom.", "The carriers' medians are weighted by the heat that each mode carries, and that of the free path needn't be the product of the other two. These medians follow whichever modes still carry the heat, so more scattering can raise them.", "Branches are counted from the lowest at each wavevector.", "The phonons' mesh has 270 wavevectors, and a listed mode's share of the heat is that of all its equivalent wavevectors together. The modes nearest Γ also stand for the longer waves that the mesh misses, so their shares, and those of the lowest frequencies, depend on the mesh. The four-phonon rates are sampled at random, so the lifetime and share of a mode that is scattered mostly that way can be far off.", "Tunnelling between branches is in the conductivity, and is left out of the shares of the heat and of the medians.", "An element's sites are numbered in the order in which the structure lists them.", "The heat capacity and the diffusivity too are the vibrations' alone.", "Wavevectors q are in the reciprocal axes of the conventional cell.", "The remaining notes are on the crystal's structure and ground state.", "In our tests on oxides, the gap in r²SCAN with a U missed measured ones by 0.5 eV on average, and was about as often too wide as too narrow.", "r²SCAN+U can choose the wrong magnetic order, or give one to a crystal that really has none."], "caution": "Some of these results are doubtful; see the notes after them.", "values": {"conductivity_W_per_m_K": 1.1, "conductivity_by_axis_W_per_m_K": {"a": 1.4, "b": 1.0, "c": 0.98}, "isotopically_pure_conductivity_W_per_m_K": 1.1, "conductivity_in_100_nm_grains_W_per_m_K": 1.0, "conductivity_by_axis_within_one_100_nm_grain_W_per_m_K": {"a": 1.3, "b": 0.85, "c": 0.92}, "frequency_below_which_heat_is_carried_in_100_nm_grains_cm-1": {"50%": 63, "90%": 579}, "percent_of_heat_by_the_lowest_three_branches_in_100_nm_grains": 41, "lattice_thermal_diffusivity_mm2_per_s": 0.57, "isochoric_heat_capacity_MJ_per_m3_K": 1.98, "heat_carriers": {"median_free_path_nm": 3.5, "median_speed_km_per_s": 2.2, "median_lifetime_ps": 1.6, "percent_of_heat_capacity_that_carries_half_the_heat": 1.8}, "frequency_below_which_heat_is_carried_cm-1": {"50%": 55, "90%": 366}, "percent_of_heat_by_frequency_cm-1": {"0 to 100": 65, "100 to 200": 12, "200 to 300": 10, "300 to 400": 4, "400 to 500": 0, "500 to 600": 1, "600 to 700": 5, "over 700": 3}, "percent_of_heat_by_branch": {"1": 15, "2": 23, "3": 8, "4": 3, "5": 2, "6": 1, "7 to 72": 47}, "modes_that_carry_the_most_heat": [{"branch": 2, "at": "q = (0, 1/5, 0)", "equivalent_wavevectors": 2, "frequency_cm-1": 13, "speed_km_per_s": 2.3, "lifetime_ps": 70, "percent_of_heat": 5.1}, {"branch": 3, "at": "q = (0, 1/5, 0)", "equivalent_wavevectors": 2, "frequency_cm-1": 27, "speed_km_per_s": 4.5, "lifetime_ps": 12, "percent_of_heat": 3.3}, {"branch": 2, "at": "q = (0, 0, 1/3)", "equivalent_wavevectors": 2, "frequency_cm-1": 20, "speed_km_per_s": 2.4, "lifetime_ps": 22, "percent_of_heat": 3.0}, {"branch": 7, "at": "q = (0, 1/5, 1/3)", "equivalent_wavevectors": 4, "frequency_cm-1": 51, "speed_km_per_s": 3.1, "lifetime_ps": 6.2, "percent_of_heat": 2.2}, {"branch": 2, "at": "q = (0, 1/5, 1/3)", "equivalent_wavevectors": 4, "frequency_cm-1": 26, "speed_km_per_s": 2.5, "lifetime_ps": 8.6, "percent_of_heat": 2.0}, {"branch": 2, "at": "q = (1/9, 1/5, 0)", "equivalent_wavevectors": 4, "frequency_cm-1": 23, "speed_km_per_s": 2.6, "lifetime_ps": 9.9, "percent_of_heat": 1.9}, {"branch": 1, "at": "q = (1/9, 0, 1/3)", "equivalent_wavevectors": 4, "frequency_cm-1": 24, "speed_km_per_s": 2.3, "lifetime_ps": 8.8, "percent_of_heat": 1.7}, {"branch": 1, "at": "q = (1/9, 1/5, 1/3)", "equivalent_wavevectors": 8, "frequency_cm-1": 28, "speed_km_per_s": 2.1, "lifetime_ps": 5.2, "percent_of_heat": 1.4}], "heat_capacity_weighted_anharmonic_linewidth_percent_of_frequency": 6.9, "cubic_forces_at_classical_thermal_displacements_percent_of_harmonic": 21, "four_phonon_percent_of_heat_carrying_phonons_scattering": 26, "tunnelling_percent_of_conductivity": 36}, "structure": {"cell": {"a": 5.813, "b": 11.56, "c": 12.803}, "sites": [["K", "8f", 0, 0.0479, 0.1416], ["Ba", "8f", 0, 0.1434, 0.5808], ["Fe", "8f", 0, 0.2304, 0.3365], ["O", "8e", 0.25, 0.2685, 0.25], ["O", "8f", 0, 0.0753, 0.3764], ["O", "8f", 0, 0.1703, 0.9511]], "relaxed_in": "r²SCAN+U (U = 2.5 eV on Fe)", "starting_structure": "a measured one from the Crystallography Open Database"}, "ground_state": {"method": "r²SCAN+U", "program": "dft", "energy_above_hull_meV_per_atom": 0, "magnetic_order": "antiferromagnetic"}, "notes_on_the_results": {"notes": ["The conductivity would be 30% higher without four-phonon scattering, and unchanged in the relaxation-time approximation.", "Our own correction for the longest sound waves, which phono3py's mesh samples poorly, gives 7% of the conductivity.", "The grains' walls are taken to scatter every phonon. The conductivity in grains includes 0.40 W/(m K) of tunnelling, which was calculated again with the walls' scattering added to the modes' widths. The values by axis within one grain include tunnelling.", "Tunnelling isn't calculated again for the mean values without four-phonon scattering and with one isotope of each element, but is held at 0.40 W/(m K).", "By the fitted force constants, the lowest optical mode at Γ is 36 cm⁻¹, moving the atoms mostly along a, with 59% of its kinetic energy on Ba, 23% on O (13% on O1) and 13% on K; and the lowest mode of the waves that double the cell, at q = (0, 0, 1/2), is 22 cm⁻¹, moving the atoms mostly along a, with 56% of its kinetic energy on Ba, 19% on O (10% on O1), 13% on Fe and 12% on K. Under 40 cm⁻¹ the fit can be off by tens of cm⁻¹, and can hide a weak instability. A mode can be low because its atoms are heavy, so these shares needn't show which atom is held most loosely.", "At 300 K its phonons are strongly damped. Heat then also shifts their frequencies, which is left out, and can change the value by a third or more.", "A separate calculation of its harmonic spectrum, by frozen waves, found no imaginary mode at its own wavevectors."]}, "run_times": {"this_property": ["Drawing of randomly displaced supercells: 3 s on 4 vCPUs (Intel Xeon).", "r²SCAN+U single point, 34 runs (spin-polarised): from 25 s (144 atoms, 1 k-point) to 2.2 min (240 atoms, 2 k-points) on 16 vCPUs (AMD EPYC), summing to 37 min.", "PBEsol+U single point (48 atoms, 12 k-points, spin-polarised): 39 s on 4 vCPUs (AMD EPYC).", "PBEsol+U single point (48 atoms, 60 k-points, spin-polarised): 26 s on 16 vCPUs (AMD EPYC).", "PBEsol+U relaxation (48 atoms, 12 k-points, spin-polarised, 5 steps): 27 s on 16 vCPUs (AMD EPYC).", "PBEsol+U single point with band energies, 3 runs (48 atoms, 60 k-points, spin-polarised): from 38 s (bands at 12 k-points) to 75 s (bands at 52 k-points) on 16 vCPUs (AMD EPYC), summing to 2.6 min.", "PBEsol+U DFPT permittivity and Born charges with their ground state (48 atoms, 24 k-points, further k-points of its own for the field's response, spin-polarised): 1.8 min on 16 vCPUs (AMD EPYC).", "phono3py and FourPhonon, phonon Boltzmann transport with three-phonon scattering and randomly sampled four-phonon processes, after a fit of force constants to given forces (24 atoms, 270 three-phonon q-points): 4.1 min on 16 vCPUs (Intel Xeon).", "Together these used 12 vCPU-hours."]}}